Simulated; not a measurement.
{"series": "Single impacts of Xe at 25 eV on bare faces of the class: oxide, along the normal, aimed at a point 0.1 Å from the highest atom of the first element in the host's formula", "what_changes": "the material or face, and with it the cell", "about": "These values are gathered from the members' own records, and the series may have further members that aren't given here. A pair of members is compared in the methods that have both. The methods disagree on it if two put it in opposite orders, each by more than any stated margin, and it's otherwise too close to tell if one is within that margin. Signs are counted likewise. A percentage is null where the mean size is within the margin. Agreement between methods doesn't show that they're right.", "quantities": [{"quantity": "the share of its energy that the projectile takes away, in %", "methods_and_checks": ["Each value is from one trajectory of a neutral atom into a slab at rest, by Born–Oppenheimer dynamics in VASP in the functional that is named. It hasn't been checked against measurements. The periodic cells are small, which can change what leaves and the damage. Such cells were tested against much larger ones with Ar, on a learned potential. Where either cell lost an atom off its top, both lost as many in about 70%. The counts of broken bonds differed by 28% of their mean. Bonds are judged by distance."], "members": [{"member": "bare amorphous InGaZnO₄", "note": "In r²SCAN: The Xe is reflected, and keeps 0.78 eV (3.1% of its energy). Nothing else leaves within 563 fs. Once relaxed, atoms of the slab that have moved by over 1 Å: 1 Ga, 2 In and 4 O (the deepest began 4.2 Å beneath the host's top). The furthest move is 2.16 Å. Bonds between its remaining atoms that are broken: 3 In–O, 1 Zn–O and 1 Ga–O. New ones: 6 In–O, 2 Ga–O and 1 Zn–O (1.97 to 2.33 Å). Its own record lists a doubt.", "r²SCAN": 3.1}, {"member": "bare monoclinic HfO₂(-111)", "note": "In r²SCAN: The Xe is reflected, and keeps 2.53 eV (10.1% of its energy). Nothing else leaves within 493 fs. No bond is left broken or new. Its own record lists a doubt.", "r²SCAN": 10.1}]}, {"quantity": "the projectile's greatest depth beneath the host's highest atom, in Å", "methods_and_checks": ["Each value is from one trajectory of a neutral atom into a slab at rest, by Born–Oppenheimer dynamics in VASP in the functional that is named. It hasn't been checked against measurements."], "members": [{"member": "bare amorphous InGaZnO₄", "note": "Its own record lists a doubt.", "r²SCAN": -0.36}, {"member": "bare monoclinic HfO₂(-111)", "note": "Its own record lists a doubt.", "r²SCAN": -0.78}]}, {"quantity": "the greatest kinetic energy of any of the slab's atoms, in eV", "methods_and_checks": ["Each value is from one trajectory of a neutral atom into a slab at rest, by Born–Oppenheimer dynamics in VASP in the functional that is named. It hasn't been checked against measurements."], "members": [{"member": "bare amorphous InGaZnO₄", "note": "Its own record lists a doubt.", "r²SCAN": 13.94}, {"member": "bare monoclinic HfO₂(-111)", "note": "Its own record lists a doubt.", "r²SCAN": 14.96}]}, {"quantity": "the potential energy at the step with the greatest force on the projectile, in eV", "methods_and_checks": ["Single points in VASP on structures from one r²SCAN trajectory for each member, counted from the slab at rest and the projectile far away. All the methods share those structures, and what an impact leaves is partly chance, so their agreement doesn't make a jump between members a trend. No such energy has been checked against a measurement."], "members": [{"member": "bare amorphous InGaZnO₄", "note": "Its own record lists a doubt.", "r²SCAN": 13.0, "r²SCAN+rVV10": 12.78, "PBEsol": 12.17, "RPBE": 13.71}, {"member": "bare monoclinic HfO₂(-111)", "note": "Its own record lists a doubt.", "r²SCAN": 16.31, "r²SCAN+rVV10": 16.03, "PBEsol": 15.35, "RPBE": 17.07}], "agreement": {"margin": 0.2, "all methods": {"on_each_member's_sign": {"agree": 2, "disagree": 0}, "on_each_pair's_order": {"agree": 1, "disagree": 0}}, "r²SCAN+rVV10 against r²SCAN": {"on_each_member's_sign": {"agree": 2, "disagree": 0}, "on_each_pair's_order": {"agree": 1, "disagree": 0}, "mean_difference": -0.25, "mean_absolute_difference_as_percent_of_the_mean_size": 1.7, "mean_absolute_difference_in_changes_between_members_as_percent_of_their_mean_size": 1.8}, "PBEsol against r²SCAN": {"on_each_member's_sign": {"agree": 2, "disagree": 0}, "on_each_pair's_order": {"agree": 1, "disagree": 0}, "mean_difference": -0.895, "mean_absolute_difference_as_percent_of_the_mean_size": 6.1, "mean_absolute_difference_in_changes_between_members_as_percent_of_their_mean_size": 3.9}, "RPBE against r²SCAN": {"on_each_member's_sign": {"agree": 2, "disagree": 0}, "on_each_pair's_order": {"agree": 1, "disagree": 0}, "mean_difference": 0.735, "mean_absolute_difference_as_percent_of_the_mean_size": 5.0, "mean_absolute_difference_in_changes_between_members_as_percent_of_their_mean_size": 1.5}}}]}